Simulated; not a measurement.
{"formula": "Pb2SmAl3O8", "space_group": "Pn-3m", "property": "point defect", "of": {"defect": "Mg on Sm's site"}, "method": {"name": "r²SCAN supercell at one k-point, searched from several starting structures in PBEsol, corrected for its size, and set against HSE06's band edges", "program": "VASP 6.6.1, with our DFT code for the band edges and the permittivity, and pydefect 0.10.1 for the correction", "known_error": "Twenty-four acceptors' levels were 0.26 eV from measured ones on average, and mostly too deep; formation energies were 0.5 eV off for Schottky and Frenkel pairs, nearly all in halides, and a like calculation of neutral oxygen vacancies was 0.8 eV off."}, "notes": ["This Mg has no valence electron left to give once the defect's charge is −1, so at +1 and +3 the further holes are on the host's atoms. Only the nearest neighbours are listed, so longer bonds may be left out.", "The remaining notes are on the crystal's structure and ground state.", "Sm is calculated as trivalent, with its 4f electrons held in the core, so their moment and levels are left out. Its PAW file is pslibrary's, regenerated with an added f projector that was set by agreement with VASP.", "Sm's empty 4f level may really lie below the conduction band, and narrow the gap.", "The gap in r²SCAN is usually too narrow, unless a real 4f level lies inside it.", "With spin–orbit coupling a gap in r²SCAN is usually too narrow, so it needn't be nearer the real one than the gap without.", "The ground state's values with spin–orbit coupling are our DFT code's without it, plus the changes that VASP finds in r²SCAN, since our DFT code can't add it with our PAW files that hold 4f electrons in the core."], "caution": "Some of these results are doubtful; see the notes after them.", "structure": {"origin_choice": 2, "cell": {"a": 9.506}, "sites": [["Pb", "8e", 0.3832, 0.3832, 0.3832], ["Sm", "4b", 0, 0, 0], ["Al", "12f", 0.5, 0.25, 0.75], ["O", "8e", 0.1404, 0.1404, 0.1404], ["O", "24k", 0.0928, 0.0928, 0.7642]], "relaxed_in": "r²SCAN", "starting_structure": "a measured one from the Crystallography Open Database"}, "values": {"stable_charges": null, "transition_levels": null, "formation_energy_with_fermi_level_at_valence_band_top_eV": null, "formation_energy_with_fermi_level_in_mid_gap_eV": null}, "ground_state": {"method": "r²SCAN", "program": "our DFT code", "energy_above_hull_meV_per_atom": 18, "magnetic_order_without_4f_moments": "none"}, "notes_on_the_results": {"notes": ["Charges from +3 to −1 were calculated, in a supercell of 56 atoms whose images lie 9.5 Å apart. There, at one mean-value k-point, away from Γ, VASP relaxed 16 defect structures with PBEsol, and then, with r²SCAN, the best at each charge that the defect held. A relaxation stops, often at its first step in the second functional, once it is predicted to gain under 4 meV more in the first or 8 meV in the second, and that gain is counted. One that runs out of steps may have up to 50 meV left. The size correction (after Kumagai and Oba) uses a static permittivity of 14.6.", "The band edges are HSE06's, by our DFT code, 4.1 eV apart. Aligned by the mean electrostatic potential, HSE06's valence-band top lies 0.47 eV below r²SCAN's, and its conduction-band bottom 0.24 eV above r²SCAN's, whose gap is 3.37 eV with the supercell's settings. These values leave out spin–orbit coupling, which narrows the ground state's gap by 0.46 eV. The 4f electrons of Sm are held in the core, so any band edge, level or trapping that they would bring is left out. Unless it is said below, a deep level stays put while those edges move, so its depth changes by that edge's shift.", "The defect's levels aren't settled, since at a charge of +3, +2, +1, 0 and −1 the whole cell rearranged. Started from the same rearrangement, the perfect supercell falls by 0.14 eV in PBEsol, so at the search's rough settings the crystal itself isn't stable.", "The study goes on without counting those runs of the defect, so none of the numbers below is settled. That leaves no calculated state at a charge of 0, though one there may be stable. It may lie far lower, so any formation energy below may be far too high, and any charge beyond those that were calculated is a guess. Started from the distortion around one of the defect's states, the perfect supercell falls by 0.12 eV in PBEsol, and each state's energy may hold a gain of that kind. As the Fermi level rises through the gap, the defect's charge goes from +3 to +1, then −1. (+3/+1) lies 0.42 eV above the valence-band top and 3.65 eV below the conduction-band bottom. It takes more than one electron at once (negative U), and there the charge +2 lies 0.38 eV higher. (+1/−1) isn't settled: at a charge of 0, a state that holds its hole may be missing. Whatever that state's energy, the charges +1 and −1 cross 0.81 eV above the valence-band top and 3.26 eV below the conduction-band bottom, so the acceptor level is at least that deep. The charge of +1 may not be stable at all, since the state at a charge of 0 may lie lower.", "At a charge of −1, it has 6 O at 2.08 to 2.69 Å, where Sm had 8 O at 2.31 to 2.57 Å (of which 2 O are now 3.38 Å away), and lies 0.4 Å off the site. At a charge of +1, it has 5 O at 1.97 to 2.13 Å, where Sm had 8 O at 2.31 to 2.57 Å (of which 3 O are now 2.83 to 3.62 Å away), and lies 0.5 Å off the site, and one O atom has moved 1.8 Å off its site, and two O have formed a bond of 1.52 Å. At a charge of +3, it has 5 O at 2.04 to 2.21 Å, where Sm had 8 O at 2.31 to 2.57 Å (of which 3 O are now 2.90 to 3.78 Å away), and lies 0.6 Å off the site, and one O atom has moved 1.8 Å off its site, and two O have formed a bond of 1.52 Å.", "Formation energy, not settled: 1.26 eV with the Fermi level in mid-gap (0.83 eV at the valence-band top and −0.78 eV at the conduction-band bottom), under the conditions of growth that favour the defect most, with chemical potentials, counted from the elements at 0 K, of −5.14 eV for Mg and −8.14 eV for Sm, in equilibrium with O₂ gas at 1000 K and 1 bar, solid Al₂O₃ from the Materials Project, solid SmAlO₃ from the Materials Project and solid MgAl₂O₄ from the Materials Project. Where the energy is below zero, the defect would form until it had moved the Fermi level. These energies put the crystal 18 meV per atom above its competing phases of other formulas, which is within the functional's error, so it is taken as level with them, which narrows the chemical potentials' range or fixes them.", "At a charge of +3, +2, +1, 0 and −1 at least one starting structure didn't settle, or rearranged the whole cell, and is left out. Not every starting structure settled in the search for a distortion that traps a hole at a charge of −1, so a lower state at a charge of 0 may have been missed.", "These further numbers aren't settled. States at a charge of +3, +2, +1, 0 and −1 aren't counted, since the whole cell rearranged. If they are counted, then by r²SCAN's own states, at +3, +2, +1, 0 and −1, (+3/+1) lies 0.59 eV above the valence-band top, (+1/0) lies 0.86 eV above the valence-band top, (0/−1) lies 0.91 eV above the valence-band top and the uncounted state at a charge of +2 misses being stable by 0.59 eV. A carrier in a wide orbital is counted from its band edge there, and moves with it from r²SCAN to HSE06. The energy of so spread a hole depends on the cell. At its one k-point, the perfect crystal's highest filled level lies 0.09 eV below the valence-band top. A rearranged cell's energy may include the 0.14 eV that the perfect supercell gains too. The formation energy in mid-gap is then 1.22 eV, under the conditions of growth that favour the defect most. At a charge of 0 the search for a trapped hole found one that is bound by 1.20 eV, but without the hole that structure relaxes in PBEsol to 0.26 eV below the counted one at −1. The distortion that traps the hole costs 0.82 eV, so that its light would peak at 2.06 eV.", "The remaining notes are on the crystal's structure and ground state.", "The ground state's band edges weren't searched for again with spin–orbit coupling, so its gap with that may be too wide."]}, "run_times": {"this_property": ["Our DFT code, r²SCAN single point (56 atoms, 3×3×3 k-mesh): 30 s on 4 vCPUs (Intel Xeon).", "Our DFT code, HSE06 single point with band energies (56 atoms, 2×2×2 k-mesh, bands at 1 k-point): 3.1 min on 32 vCPUs (Intel Xeon).", "Our DFT code, r²SCAN single point with band energies (56 atoms, 3×3×3 k-mesh, bands at 4 k-points): 13 s on 16 vCPUs (Intel Xeon).", "Our DFT code, r²SCAN DFPT Γ-point phonons, permittivity and Born charges with their ground state (56 atoms, 3×3×3 k-mesh): 25 min on 16 vCPUs (AMD EPYC).", "pydefect, finite-size charge corrections, 30 runs: 1 to 5 s each on 4 vCPUs (AMD EPYC), summing to 79 s.", "Its runs, timed or not, include those on the perfect crystal, and any on an element, but not those behind its hull of competing phases."]}}